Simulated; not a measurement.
{"formula": "ScV2Al4", "space_group": "I4/mmm", "property": "magnetic moments under pressure", "method": {"name": "r²SCAN, from cells of slightly less and more volume with the shape and atoms relaxed, at 0 K", "program": "dft", "known_error": "In our tests of r²SCAN on three strongly magnetic metals, the net moment's fall with pressure was within 12% of the measured one in two of them, but three times too small in YFe₂, and in 29 crystals whose d ln m/d ln V was 1 or more, another meta-GGA found no magnetic order in half, and typically differed by a factor of two in the rest."}, "caution": "The crystal's structure or ground state is in some doubt; see the notes after the results.", "values": {"log_moment_slope_with_log_volume": 1.99, "hydrostatic_bulk_modulus_GPa": 109}, "structure": {"cell": {"a": 6.597, "c": 5.211}, "sites": [["Sc", "2a", 0, 0, 0], ["V", "4d", 0, 0.5, 0.25], ["Al", "8h", 0.3015, 0.3015, 0]], "relaxed_in": "r²SCAN", "starting_structure": "a calculated one, made by putting other elements into a structure from the Materials Project or the Crystallography Open Database and relaxing it with the learned potential PET-OMat"}, "ground_state": {"method": "r²SCAN", "program": "dft", "energy_above_hull_meV_per_atom": 0, "magnetic_order": "antiferromagnetic"}, "notes_on_the_results": {"notes": ["With 2% less and more volume (steps of 0.02 in ln V), and the shape and atoms relaxed, in the same magnetic order, the pressure changes by +2.27 and −2.08 GPa, which is a bulk modulus of 109 GPa. Each 1% of volume changes a by 0.32% and c by 0.35%.", "The integral of the spin density's size, which is 0.64 μB per atom, changes by −4.01% when squeezed and by +3.94% when stretched, so d ln m/d ln V is 1.99.", "The remaining notes are on the crystal's structure and ground state.", "Only some starts reach its moments, and DFT often gives such a metal moments that the real one lacks, so this one's may not be real."]}, "run_times": {"this_property": ["r²SCAN relaxation in a fixed cell, 5 runs (14 atoms, 384 k-points, spin-polarised): from 15 s (1 step) to 29 s (2 steps) on 16 vCPUs (AMD EPYC), summing to 1.8 min."]}}